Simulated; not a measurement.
{"formula": "Na2CrPuS4", "space_group": "P2/m", "property": "band gap", "method": {"name": "HSE06, without phonons or spin–orbit coupling", "program": "dft", "known_error": "We have no test on such magnets, and in our tests on four magnetic dioxides of actinides HSE06 missed the measured gap by 0.3 eV on average."}, "notes": ["Whether the gap is direct is judged in the zone of the magnetic cell, which is twice as large as the crystal's primitive cell and folds its bands.", "HSE06 can open a false gap in a magnetic chalcogenide, pnictide or intermetallic compound of V, Cr, Fe, Co or Ni that is really a metal, or make a real gap far too wide: in one of our tests three times the measured one.", "HSE06 with spin–orbit coupling isn't set up here for magnets.", "Spin–orbit coupling, which is left out, splits a partly filled f shell, and may change this gap markedly.", "The remaining notes are on the crystal's structure and ground state.", "A partly filled 5f shell has several states in r²SCAN, and a calculation can end in one that is up to 0.1 eV per atom above the lowest, with another gap and another ranking of the magnetic orders.", "r²SCAN puts the filled 5f levels of plutonium too high and the empty ones too low, which can close a gap.", "The ground state's two gaps alone don't show whether spin–orbit coupling has inverted the bands.", "r²SCAN can give a metal moments that are too large, or that the real one lacks, and can choose the wrong order."], "caution": "The crystal's structure or ground state is in some doubt; see the notes after the results.", "structure": {"cell": {"a": 6.523, "b": 3.822, "c": 7.017, "beta": 108.04}, "sites": [["Na", "1a", 0, 0, 0], ["Na", "1e", 0.5, 0.5, 0], ["Cr", "1f", 0, 0.5, 0.5], ["Pu", "1g", 0.5, 0, 0.5], ["S", "2m", 0.2121, 0, 0.7094], ["S", "2n", 0.2335, 0.5, 0.2705]], "relaxed_in": "r²SCAN", "starting_structure": "a calculated one from the Alexandria database"}, "values": {"band_gap_eV": 0.84, "gap_type": "indirect", "least_direct_gap_eV": 0.96, "band_gap_with_spin_orbit_eV": null}, "ground_state": {"method": "r²SCAN", "program": "dft", "energy_above_hull_meV_per_atom": 79, "band_gap_eV": 0.0, "band_gap_with_spin_orbit_eV": 0.05, "magnetic_order": "antiferromagnetic"}, "notes_on_the_results": {"notes": ["The structure was relaxed as a metal's, since r²SCAN leaves it no gap.", "The remaining notes are on the crystal's structure and ground state.", "The ground state's moments on plutonium are the spins alone, without the orbital moments that spin–orbit coupling brings. The real moments on plutonium, and their order, may be quite different, or they may vanish.", "Relaxing the crystal in its magnetic order failed or led to another order, so its structure is not its own minimum.", "The ground state's bands, in r²SCAN, touch or overlap only slightly, and that functional can close a real gap."]}, "run_times": {"this_property": ["HSE06 single point with band energies, 2 runs (16 atoms, 48 k-points, spin-polarised): 26 min (bands at 2 k-points) and 31 min (bands at 5 k-points) on 16 vCPUs (Intel Xeon).", "HSE06 single point with band energies (16 atoms, 48 k-points, bands at 2 k-points, spin-polarised): 48 min on 32 vCPUs (Intel Xeon).", "PBEsol+U single point, 2 runs (16 atoms, 8 k-points, spin-polarised): 15 to 24 s each on 4 vCPUs (Intel Xeon).", "PBEsol+U search for the lowest filling of the orbitals (16 atoms, 8 k-points, spin-polarised, light settings): 3.9 min on 4 vCPUs (Intel Xeon).", "Together these used 41 vCPU-hours."]}}